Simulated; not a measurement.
{"material": "Cmcm VB(001) on P6₃/mmc Ti₂AlC(0001)", "family": "joints between two conductors", "design": {"substrate": "Ti2AlC", "film": "VB", "fit": 1}, "method": "One abrupt interface between two stoichiometric slabs in vacuum, at 0 K, with the film strained to the substrate. Indices are on the axes of each space group's standard setting. Each crystal was relaxed beforehand in r²SCAN+rVV10 in VASP. The learned potential PET-MAD ranked its faces and endings, and with D3 chose the arrangement, and but for magnetic metals and some other magnets set the film's thinning and inner displacements and each slab's far face, which DFT holds as they are. r²SCAN+rVV10 in our DFT code (PAW, 480 eV, dipole correction) relaxed up to 6 Å on each side of the interface, and the same atoms of each slab alone, for up to three pairs of endings. The values are those of the pair with the highest work of separation less the cost of its two cuts, which is the potential's less what the bare slabs gain in DFT.", "check_against_measurements": {"summary": "The works were compared with published values for 30 pairs. The 6 pairs of solid elements, whose values rest on estimated surface energies, were 0.27 J/m² off (root mean square), but the 24 of a metal on a carbide, nitride or boride, mostly measured as liquid drops and then raised by 28% (the median by which the solid metals' calculated surface energies exceed their liquids' measured surface tensions), were 1.3 J/m² too high on average, and their differences hardly beat predicting none (1.15 against 1.26 J/m²). The work functions of 41 faces, nearly all of elements, were 0.31 eV off, and 0.11 eV too low on average. Works between other compounds, and the distance, are unchecked. About a fifth of the library was added after this comparison: most of its magnets, ordered alloys and semimetals, every crystal of over 24 atoms, and those with Pr, Nd or a noble gas.", "properties": {"work of separation": {"bar": "missed, with an error in a change of 1.18 J/m², against a bar of 0.45 and 1.44 for predicting no change", "least_change_taken_as_resolved": "1.45 J/m²"}, "contact potential": {"bar": "missed, with an error in a change of 0.41 eV, against a bar of 0.30 and 0.82 for predicting no change", "least_change_taken_as_resolved": "0.45 eV"}}}, "warnings": ["Nothing tests how far the two crystals would react in time, or whether this interface could be grown. Other faces, endings or oxygen contents can give very different values."], "substrate": {"formula": "Ti2AlC", "space_group": "P6_3/mmc", "lattice_lengths_A": [3.052, 3.052, 13.682], "face": "(0001)", "cells_in_the_ending": 1, "outer_planes_before_relaxing": "Ti, C at 1.1 Å, Ti at 2.3 Å", "on_the_relaxed_bare_face": "each element's outermost atom lies at a depth of 0.0 Å for Ti, 1.1 Å for C and 4.6 Å for Al", "bare_work_function_eV": 4.82}, "film": {"formula": "VB", "space_group": "Cmcm", "lattice_lengths_A": [3.031, 7.999, 2.955], "face": "(001)", "cells_in_the_ending": 1, "outer_planes_before_relaxing": "VB, VB at 1.5 Å, VB at 3.0 Å", "on_the_relaxed_bare_face": "each element's outermost atom lies at a depth of 0.0 Å for B and 0.0 Å for V", "note": "The lattice lengths are the unstrained crystal's, and the bare levels the strained film's.", "bare_work_function_eV": 4.06}, "fit": "4 cells of VB(001) on 6 of Ti₂AlC(0001), with [100] along [11-20], in 48.4 Å² and 112 atoms; the film is strained by +0.7% and −0.9% in the plane and +0.1% along its normal", "values": {"work_of_separation_J_per_m2": 4.72, "shortest_distance_across_A": 2.25, "contact_potential_eV": -0.76}, "standard_errors": {}, "definitions": {"work_of_separation_J_per_m2": "The energy to part the interface into two relaxed slabs, with the film still strained.", "shortest_distance_across_A": "The shortest distance between an atom of the substrate and one of the film.", "contact_potential_eV": "The film's work function less the substrate's, on the bare faces that join."}, "search": ["the learned potential PET-MAD, with D3's dispersion, relaxed 32 placings of 2 pairs of endings, and has a work of separation of 5.39 J/m² for this one", "Ti₂AlC ends, before relaxing and in one cell of its face, in Ti, C at 1.1 Å, Ti at 2.3 Å", "VB ends, before relaxing and in one cell of its face, in VB, VB at 1.5 Å, VB at 3.0 Å"], "other_endings": ["in the same DFT with Ti₂AlC ending in Al, Ti at 2.3 Å, which ranks 0.93 J/m² behind: contact potential −0.23 eV and work of separation 3.82 J/m², with a bare work function of 4.29 eV for Ti₂AlC and B–Al nearest across (its joined cell's furthest atom, of Al, moved 1.73 Å; less sure, for a rearranged joined cell)"], "bonding": "shortest distance across 2.25 Å (B–Ti, the film's atom first); contacts within 1.17 times their covalent radii and 0.7 Å of both atoms' shortest: B–Ti 16.5 per nm² at 2.25–2.73 Å, V–Ti 16.5 per nm² at 2.47–2.95 Å", "structure": {"cell_A": [[3.052, 0.0, 0.0], [0.0, 15.859, 0.0], [0.0, 0.0, 38.4]], "symbols": "Al Ti C Ti Al Ti C Ti Al Ti C Ti Al Ti C Ti Al Ti C Ti Al Ti C Ti Al Ti C Ti Al Ti C Ti Al Ti C Ti Al Ti C Ti Al Ti C Ti Al Ti C Ti V B V B V B V B V B V B V B V B V B V B V B V B V B V B V B V B V B V B V B V B V B V B V B V B V B V B V B V B V B V B V B V B", "substrate_atoms": 48, "positions_from_the_learned_potential_A": [[0.01, 1.76, 7.37], [1.53, 0.88, 9.61], [0.0, 15.86, 10.77], [0.0, 1.76, 11.92], [1.53, 0.88, 14.17], [2.93, 1.72, 16.42], [2.91, 0.0, 17.65], [1.27, 1.02, 18.86], [1.53, 4.4, 7.37], [0.0, 3.52, 9.61], [1.53, 2.64, 10.77], [1.53, 4.4, 11.92], [3.05, 3.52, 14.17], [1.51, 4.42, 16.38], [1.39, 2.63, 17.48], [2.88, 3.51, 18.6], [0.01, 7.05, 7.37], [1.53, 6.17, 9.61], [0.0, 5.29, 10.77], [0.0, 7.05, 11.92], [1.53, 6.17, 14.17], [0.09, 7.09, 16.5], [0.03, 5.3, 17.53], [1.61, 6.09, 18.77], [1.53, 9.69, 7.37], [0.0, 8.81, 9.61], [1.53, 7.93, 10.77], [1.53, 9.69, 11.92], [3.05, 8.81, 14.17], [1.65, 9.64, 16.43], [1.67, 7.93, 17.67], [0.26, 8.95, 18.87], [0.01, 12.33, 7.37], [1.53, 11.45, 9.61], [0.0, 10.57, 10.77], [0.0, 12.33, 11.92], [1.53, 11.45, 14.17], [0.02, 12.35, 16.38], [0.14, 10.56, 17.49], [1.7, 11.44, 18.61], [1.53, 14.98, 7.37], [0.0, 14.1, 9.61], [1.53, 13.21, 10.77], [1.53, 14.98, 11.92], [3.05, 14.1, 14.17], [1.44, 15.01, 16.49], [1.5, 13.23, 17.53], [2.97, 14.03, 18.77], [0.75, 1.36, 31.03], [0.75, 14.81, 31.02], [2.27, 15.54, 29.63], [2.27, 1.95, 29.58], [0.75, 1.31, 28.1], [0.75, 14.87, 28.11], [2.27, 15.54, 26.64], [2.27, 1.97, 26.63], [0.78, 1.31, 25.15], [0.76, 14.87, 25.17], [2.31, 15.55, 23.72], [2.34, 1.98, 23.66], [0.88, 1.32, 22.15], [0.8, 14.89, 22.26], [2.35, 15.55, 20.87], [2.48, 2.03, 20.61], [0.75, 9.29, 31.03], [0.75, 6.88, 31.02], [2.27, 7.61, 29.63], [2.27, 9.88, 29.58], [0.75, 9.24, 28.1], [0.75, 6.94, 28.11], [2.27, 7.61, 26.64], [2.27, 9.9, 26.63], [0.72, 9.24, 25.15], [0.73, 6.94, 25.17], [2.24, 7.62, 23.71], [2.21, 9.91, 23.66], [0.62, 9.25, 22.15], [0.7, 6.96, 22.25], [2.19, 7.63, 20.87], [2.07, 9.96, 20.61], [2.27, 13.26, 31.03], [2.27, 10.84, 31.02], [0.75, 11.58, 29.63], [0.75, 13.84, 29.58], [2.27, 13.2, 28.1], [2.27, 10.9, 28.11], [0.75, 11.57, 26.64], [0.75, 13.87, 26.63], [2.28, 13.2, 25.17], [2.25, 10.91, 25.16], [0.7, 11.57, 23.69], [0.77, 13.87, 23.71], [2.31, 13.21, 22.2], [2.16, 10.91, 22.18], [0.6, 11.63, 20.82], [0.86, 13.92, 20.81], [2.27, 5.33, 31.03], [2.27, 2.91, 31.02], [0.75, 3.65, 29.63], [0.75, 5.92, 29.58], [2.27, 5.27, 28.1], [2.27, 2.97, 28.11], [0.75, 3.64, 26.64], [0.75, 5.94, 26.63], [2.27, 5.27, 25.16], [2.3, 2.98, 25.15], [0.79, 3.64, 23.68], [0.72, 5.94, 23.7], [2.23, 5.28, 22.2], [2.39, 2.98, 22.18], [0.9, 3.7, 20.81], [0.63, 5.99, 20.8]], "relaxed_positions_A": [[0.01, 1.76, 7.37], [1.53, 0.88, 9.61], [0.0, 15.86, 10.77], [0.0, 1.76, 11.92], [1.53, 0.88, 14.17], [2.93, 1.73, 16.45], [2.91, 0.01, 17.67], [1.28, 1.02, 18.88], [1.53, 4.4, 7.37], [0.0, 3.52, 9.61], [1.53, 2.64, 10.77], [1.53, 4.4, 11.92], [3.05, 3.52, 14.17], [1.5, 4.42, 16.4], [1.39, 2.65, 17.51], [2.88, 3.52, 18.66], [0.01, 7.05, 7.37], [1.53, 6.17, 9.61], [0.0, 5.29, 10.77], [0.0, 7.05, 11.92], [1.53, 6.17, 14.17], [0.09, 7.1, 16.51], [0.02, 5.3, 17.54], [1.61, 6.11, 18.8], [1.53, 9.69, 7.37], [0.0, 8.81, 9.61], [1.53, 7.93, 10.77], [1.53, 9.69, 11.92], [3.05, 8.81, 14.17], [1.65, 9.66, 16.45], [1.66, 7.94, 17.67], [0.24, 8.95, 18.89], [0.01, 12.33, 7.37], [1.53, 11.45, 9.61], [0.0, 10.57, 10.77], [0.0, 12.33, 11.92], [1.53, 11.45, 14.17], [0.02, 12.35, 16.4], [0.13, 10.58, 17.51], [1.69, 11.46, 18.66], [1.53, 14.98, 7.37], [0.0, 14.1, 9.61], [1.53, 13.21, 10.77], [1.53, 14.98, 11.92], [3.05, 14.1, 14.17], [1.43, 15.03, 16.5], [1.5, 13.23, 17.54], [2.97, 14.04, 18.79], [0.76, 1.36, 31.08], [0.76, 14.8, 31.07], [2.28, 15.54, 29.68], [2.28, 1.95, 29.63], [0.76, 1.31, 28.15], [0.76, 14.87, 28.16], [2.28, 15.53, 26.69], [2.28, 1.97, 26.69], [0.79, 1.3, 25.19], [0.78, 14.86, 25.22], [2.33, 15.53, 23.76], [2.35, 1.97, 23.71], [0.9, 1.3, 22.2], [0.83, 14.87, 22.29], [2.4, 15.56, 20.92], [2.51, 2.03, 20.65], [0.76, 9.29, 31.08], [0.76, 6.87, 31.07], [2.28, 7.61, 29.68], [2.28, 9.88, 29.63], [0.76, 9.24, 28.15], [0.76, 6.94, 28.16], [2.28, 7.6, 26.69], [2.28, 9.9, 26.69], [0.72, 9.23, 25.19], [0.73, 6.93, 25.22], [2.24, 7.6, 23.76], [2.21, 9.9, 23.71], [0.61, 9.23, 22.2], [0.68, 6.94, 22.29], [2.17, 7.63, 20.92], [2.06, 9.96, 20.65], [2.28, 13.26, 31.08], [2.28, 10.84, 31.07], [0.76, 11.57, 29.68], [0.76, 13.84, 29.63], [2.28, 13.2, 28.15], [2.28, 10.9, 28.16], [0.75, 11.57, 26.69], [0.76, 13.86, 26.69], [2.29, 13.19, 25.21], [2.25, 10.9, 25.21], [0.7, 11.56, 23.74], [0.79, 13.86, 23.75], [2.34, 13.2, 22.24], [2.16, 10.89, 22.22], [0.58, 11.62, 20.87], [0.9, 13.91, 20.81], [2.28, 5.33, 31.08], [2.28, 2.91, 31.07], [0.76, 3.64, 29.68], [0.76, 5.91, 29.63], [2.28, 5.27, 28.15], [2.28, 2.97, 28.16], [0.75, 3.64, 26.69], [0.76, 5.93, 26.69], [2.27, 5.26, 25.21], [2.31, 2.97, 25.21], [0.81, 3.64, 23.74], [0.72, 5.93, 23.75], [2.23, 5.27, 22.24], [2.41, 2.96, 22.22], [0.93, 3.69, 20.87], [0.61, 5.98, 20.81]], "largest_force_eV_per_A": 0.026}, "run_times": ["structure search with the learned potential PET-MAD and D3 (112 atoms): 182 s on 16 vCPUs (AMD EPYC).", "r²SCAN+rVV10 relaxation of a slab in our DFT code, 5 runs (48 to 112 atoms): 39 to 207 s each on 16 vCPUs (AMD EPYC, Intel Xeon).", "r²SCAN+rVV10 single point of a slab in our DFT code, 5 runs (48 to 112 atoms): 22 to 186 s each on 16 vCPUs (AMD EPYC, Intel Xeon)."]}